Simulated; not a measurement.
{"formula": "Ga2Al5", "space_group": "C2/c", "property": "electric field gradients and quadrupole couplings", "method": {"name": "r²SCAN", "program": "dft", "known_error": "In our tests on 74 crystals, 83 quadrupole couplings of various elements lay typically 10% from the measured ones, and within 25% four times in five, though small ones can be far off."}, "notes": ["The gradients are for atoms at rest. Vzz is the tensor's principal value of largest size. A coupling is the size of eQVzz/h, for the isotope's tabulated quadrupole moment Q (Stone, IAEA, INDC(NDS)-0833, 2021). A site's number counts its element's sites in the structure's order."], "caution": "Some of these results are doubtful; see the notes after them.", "structure": {"cell": {"a": 14.971, "b": 4.914, "c": 6.303, "beta": 90.18}, "sites": [["Ga", "8f", 0.0726, 0.1289, 0.1103], ["Al", "4e", 0, 0.6287, 0.25], ["Al", "8f", 0.1449, 0.3817, 0.4642], ["Al", "8f", 0.2129, 0.1183, 0.8221]], "relaxed_in": "r²SCAN", "starting_structure": "a calculated one from the Alexandria database"}, "values": {"sites": {"Ga": {"Vzz_1e21_V_per_m2": -1.14, "asymmetry": 0.95, "isotope": "69Ga", "quadrupole_coupling_size_MHz": 4.7, "highest_NQR_line_MHz": 2.68}, "Al1": {"Vzz_1e21_V_per_m2": -0.54, "asymmetry": 0.6, "Vzz_axis": "at 90° to its shortest bond (to Ga)", "isotope": "27Al", "quadrupole_coupling_size_MHz": 1.91, "highest_NQR_line_MHz": 0.54}, "Al2": {"Vzz_1e21_V_per_m2": -0.17, "asymmetry": 0.52, "Vzz_axis": "at 57° to its shortest bond (to Al)", "isotope": "27Al", "quadrupole_coupling_size_MHz": 0.602, "highest_NQR_line_MHz": 0.172}, "Al3": {"Vzz_1e21_V_per_m2": -0.5, "asymmetry": 0.4, "Vzz_axis": "at 56° to its shortest bond (to Al)", "isotope": "27Al", "quadrupole_coupling_size_MHz": 1.78, "highest_NQR_line_MHz": 0.52}}}, "ground_state": {"method": "r²SCAN", "program": "dft", "energy_above_hull_meV_per_atom": 89, "magnetic_order": "none"}, "notes_on_the_results": {"notes": ["At Al1, a coarser mesh of k-points changes the gradient by 8%.", "At Al2, a coarser mesh of k-points changes the gradient by 14%.", "By Löwdin's projections, Al1's p orbital along the axis of Vzz holds 0.66 electrons, and the two across it 0.63 each on average; Al2's p orbital along the axis of Vzz holds 0.67 electrons, and the two across it 0.66 each on average; Al3's p orbital along the axis of Vzz holds 0.68 electrons, and the two across it 0.65 each on average. These counts move charge from anions to cations, so they compare only between sites with like neighbours, and to about 0.03 electron. In our tests an imbalance of under 0.2 electron followed the gradient poorly.", "At Ga, a coarser mesh of k-points may change the gradient by up to a quarter, or by 0.04 × 10²¹ V/m² where it is small.", "Where the asymmetry is near 1, Vzz's sign and axis say little."]}, "run_times": {"this_property": ["r²SCAN single point with electric field gradients, 2 runs (14 atoms): 7 s (384 k-points) and 12 s (756 k-points) on 16 vCPUs (AMD EPYC).", "r²SCAN single point (14 atoms, 384 k-points): 12 s on 16 vCPUs (AMD EPYC).", "Together these used 8.3 vCPU-minutes."]}}